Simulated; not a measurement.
{"material": "amorphous B₀.₇Hf₀.₃O₁N₀.₄₃ on monolayer MoS₂", "family": "amorphous insulators on monolayer channels", "design": {"channel": "MoS2", "host": "B", "guest": "Hf", "share": 0.3, "nitrogen": 0.3}, "what": "one periodic stack of amorphous B₀.₇Hf₀.₃O₁N₀.₄₃ and monolayer MoS₂, with two interfaces", "formula": "Hf17Mo12B39H8N25O59S24", "method": "A stack is periodic, with one perfect trigonal prismatic sheet of 12 formula units between the two faces of a film of the insulator. The film was melted and quenched alone by the learned potential PET-MAD, with every mass set to 25 u, and four hydrogens on each face, which extra anions balance (two H₂O in an oxide). Restraints kept it within 21 Å, the anions apart, and each hydrogen on an anion near its face. That potential, with D3's dispersion, laid the sheet on the film and set the stack's height. Then r²SCAN+rVV10 relaxed its atoms for up to about eight steps at Γ, and r²SCAN at one other k-point lined up the sheet and the film's middle by the potentials at their atoms. The insulator's edges are medians over 6 cells of the glass alone, which PET-MAD quenched and r²SCAN relaxed. They are from PBE0 with 1/ε∞ of exact exchange, in one snapshot of PET-MAD's zero-point and 300 K vibrations. The sheet is cut from the 2H crystal, as r²SCAN+rVV10 relaxes that. Its edges are the free sheet's in HSE06, each moved as spin–orbit coupling moves r²SCAN's. The code is our DFT code, but for the crystal, the spin–orbit shifts and the glass's ε∞, which are VASP's.", "check_against_measurements": {"summary": "This method failed its check, against 20 barriers for holes by photoemission on MoS₂ and WS₂ of one or more layers. A change of insulator was 1.31 eV off (root mean square), where 0.5 was allowed and predicting no change gives 1.28. The values were 1.0 eV off, and the worst, one each of TiO₂ and ZnO, 2.5 eV. Three changes of channel on silica were 0.95 eV off, against 0.57. Six conduction edges by internal photoemission were from 0.4 eV too low to 1.4 eV too high. These figures are from before hydrogen was tethered to the anions in the melt. The channel's gap, which the barrier for electrons subtracts, is unchecked, as are the density, the permittivity and the bonds.", "properties": {}}, "caveats": ["The barriers rest on the dipoles of the film's faces, which the potential and the assumed amount of hydrogen set, and the standard errors leave that out. The potential feels no long-range field, and nothing keeps a film unpolarised. So a stack's barriers are for the film's middle, between faces whose own can differ by 2 eV. An insulator that is grown on a sheet may meet it quite differently, and its screening of the sheet's gap isn't included.", "A stack has a gap if r²SCAN gives it over 0.3 eV at its one k-point. The others are averaged in, and the mean is unsound if they are the majority.", "By our own rule, a cell is partly crystallised if its cations' strongest Bragg peak is over half a perfect crystal's. Glassy ones have 0.15 to 0.4 of it, and some lie between.", "The hybrid's gaps of these glasses can miss those of real films by about 2 eV either way. Silica's is 9.9 eV against a measured 8.9 (Afanas'ev and Stesmans, 2000).", "The quick quench leaves defects in some films, such as molecules of water, or silicon with under four anions."], "this_stack": {"electron_barrier_ev": 2.515, "hole_barrier_ev": 1.826, "r2scan_gap_at_one_k_point_ev": 2.104}, "mean_of_all_stacks": {"electron_barrier_ev": 2.677, "hole_barrier_ev": 1.661, "percent_with_a_gap": 100.0}, "partly_crystallised": false, "strongest_bragg_peak_of_the_cations": 0.159, "closest_pair_across_without_hydrogen": {"atoms": "S–B", "angstrom": 2.42}, "hydrogens_on_no_anion": 0, "oxygens_with_two_or_more_hydrogens": 2, "quench_ps": 15.3, "structure_from_learned_potential": {"lattice_angstrom": [[11.0, 0.0, 0.0], [-5.5, 9.526, 0.0], [0.0, 0.0, 27.15]], "sites_fractional": [["Mo", 0.1555, 0.6646, 0.0644], ["S", 0.8212, 0.3318, 0.0067], ["S", 0.8222, 0.3312, 0.1211], ["Mo", 0.3229, 0.9997, 0.0646], ["S", 0.9889, 0.6651, 0.0071], ["S", 0.9893, 0.6653, 0.1216], ["Mo", 0.1556, 0.1647, 0.0641], ["S", 0.8231, 0.8308, 0.0069], ["S", 0.8232, 0.8333, 0.1213], ["Mo", 0.323, 0.4978, 0.0639], ["S", 0.9891, 0.1644, 0.0062], ["S", 0.9878, 0.1648, 0.1206], ["Mo", 0.4908, 0.8316, 0.064], ["S", 0.1562, 0.4987, 0.0066], ["S", 0.1555, 0.4969, 0.1209], ["Mo", 0.4888, 0.3316, 0.0649], ["S", 0.1565, 0.9982, 0.0071], ["S", 0.1562, 0.999, 0.1218], ["Mo", 0.6563, 0.6649, 0.0646], ["S", 0.3232, 0.3314, 0.0072], ["S", 0.3217, 0.332, 0.1217], ["Mo", 0.8227, 0.9984, 0.0635], ["S", 0.4901, 0.6647, 0.0066], ["S", 0.4891, 0.6643, 0.1212], ["Mo", 0.6554, 0.1651, 0.064], ["S", 0.3227, 0.8325, 0.0072], ["S", 0.3249, 0.8323, 0.1211], ["Mo", 0.8219, 0.4984, 0.0644], ["S", 0.4886, 0.1657, 0.0072], ["S", 0.4897, 0.1654, 0.1218], ["Mo", 0.9897, 0.8319, 0.0645], ["S", 0.6544, 0.4982, 0.0084], ["S", 0.6556, 0.4987, 0.122], ["Mo", 0.9882, 0.3306, 0.0635], ["S", 0.6561, 0.9989, 0.0065], ["S", 0.6572, 0.9993, 0.121], ["O", 0.0432, 0.7071, 0.4305], ["O", 0.1628, 0.7697, 0.5427], ["B", 0.5901, 0.6524, 0.7444], ["B", 0.83, 0.5894, 0.8802], ["Hf", 0.4085, 0.4739, 0.8275], ["B", 0.7397, 0.0295, 0.2984], ["O", 0.3963, 0.0399, 0.4798], ["O", 0.066, 0.3604, 0.7092], ["O", 0.2598, 0.5428, 0.3668], ["O", 0.3084, 0.7714, 0.4614], ["B", 0.5868, 0.0101, 0.3443], ["B", 0.543, 0.5839, 0.5767], ["B", 0.2769, 0.9856, 0.6342], ["O", 0.255, 0.7404, 0.3447], ["B", 0.3424, 0.7969, 0.2135], ["Hf", 0.2003, 0.8916, 0.4694], ["O", 0.289, 0.5258, 0.7709], ["O", 0.3818, 0.0029, 0.603], ["O", 0.3531, 0.3291, 0.7795], ["B", 0.2277, 0.0991, 0.7016], ["O", 0.4748, 0.8152, 0.2206], ["Hf", 0.7937, 0.9743, 0.4252], ["N", 0.3871, 0.1586, 0.3684], ["O", 0.0293, 0.9744, 0.2497], ["O", 0.0673, 0.1947, 0.227], ["B", 0.7259, 0.421, 0.5062], ["O", 0.4745, 0.4783, 0.5441], ["B", 0.0309, 0.2192, 0.3433], ["O", 0.6751, 0.6971, 0.5763], ["N", 0.3013, 0.0522, 0.68], ["O", 0.1939, 0.317, 0.4962], ["O", 0.1359, 0.0419, 0.4504], ["B", 0.3007, 0.7008, 0.6516], ["B", 0.6934, 0.7587, 0.3695], ["B", 0.9097, 0.0007, 0.6276], ["O", 0.9185, 0.8528, 0.7439], ["N", 0.609, 0.6323, 0.796], ["O", 0.8284, 0.8598, 0.3739], ["B", 0.444, 0.3045, 0.3799], ["N", 0.5866, 0.9806, 0.2923], ["O", 0.1558, 0.1484, 0.7205], ["O", 0.4558, 0.5868, 0.6138], ["O", 0.5985, 0.7974, 0.3895], ["B", 0.2144, 0.6875, 0.5649], ["O", 0.8959, 0.0586, 0.4919], ["Hf", 0.0553, 0.7369, 0.3586], ["O", 0.828, 0.5864, 0.3725], ["N", 0.0392, 0.1966, 0.3954], ["N", 0.9308, 0.1596, 0.7733], ["O", 0.7038, 0.3922, 0.5554], ["O", 0.7489, 0.128, 0.8338], ["Hf", 0.185, 0.3882, 0.4278], ["O", 0.9122, 0.691, 0.8515], ["O", 0.2391, 0.928, 0.393], ["O", 0.3576, 0.5948, 0.4545], ["O", 0.4316, 0.8159, 0.6522], ["Hf", 0.1548, 0.298, 0.7641], ["B", 0.6798, 0.2699, 0.5774], ["N", 0.3497, 0.9154, 0.2462], ["B", 0.0953, 0.2173, 0.8699], ["O", 0.7969, 0.6594, 0.2358], ["B", 0.779, 0.1889, 0.3827], ["B", 0.48, 0.9153, 0.2562], ["O", 0.1566, 0.1768, 0.9046], ["O", 0.9197, 0.9759, 0.5768], ["B", 0.18, 0.5939, 0.3461], ["Hf", 0.0785, 0.1053, 0.5174], ["B", 0.3456, 0.6048, 0.7289], ["O", 0.1153, 0.9403, 0.5315], ["O", 0.0021, 0.3117, 0.3197], ["Hf", 0.5646, 0.0246, 0.6236], ["O", 0.2017, 0.6942, 0.2198], ["O", 0.5508, 0.1522, 0.8335], ["B", 0.7756, 0.3806, 0.7563], ["O", 0.3822, 0.6354, 0.8721], ["B", 0.1511, 0.4532, 0.6731], ["B", 0.7191, 0.3366, 0.6691], ["O", 0.2087, 0.684, 0.6142], ["Hf", 0.2804, 0.4412, 0.5625], ["O", 0.1548, 0.2209, 0.5812], ["N", 0.7895, 0.5552, 0.4834], ["N", 0.7074, 0.6632, 0.7083], ["B", 0.7244, 0.5407, 0.7038], ["O", 0.0727, 0.144, 0.3142], ["N", 0.1519, 0.399, 0.6258], ["B", 0.6858, 0.5367, 0.3671], ["O", 0.0889, 0.7952, 0.2697], ["Hf", 0.3994, 0.7497, 0.398], ["Hf", 0.6023, 0.7715, 0.6521], ["O", 0.7664, 0.3434, 0.8038], ["N", 0.2522, 0.5954, 0.6886], ["Hf", 0.8901, 0.4799, 0.4279], ["O", 0.6716, 0.0047, 0.6826], ["Hf", 0.7399, 0.8787, 0.5348], ["N", 0.4669, 0.4045, 0.8868], ["B", 0.3062, 0.6576, 0.4859], ["N", 0.7335, 0.4827, 0.9042], ["B", 0.8369, 0.8146, 0.7017], ["O", 0.7583, 0.1452, 0.4311], ["Hf", 0.856, 0.1695, 0.7055], ["B", 0.1361, 0.8668, 0.5678], ["B", 0.0028, 0.0895, 0.263], ["N", 0.483, 0.9817, 0.3812], ["B", 0.6888, 0.2055, 0.8236], ["N", 0.8397, 0.0316, 0.267], ["B", 0.2056, 0.8042, 0.2483], ["N", 0.8256, 0.3284, 0.3703], ["O", 0.0672, 0.9191, 0.3322], ["N", 0.8305, 0.8804, 0.6594], ["N", 0.2639, 0.615, 0.5351], ["O", 0.0486, 0.4508, 0.4448], ["B", 0.061, 0.905, 0.2815], ["O", 0.7826, 0.5166, 0.7485], ["N", 0.7713, 0.308, 0.7136], ["O", 0.9532, 0.1379, 0.8629], ["O", 0.6368, 0.6246, 0.3533], ["O", 0.3327, 0.3273, 0.393], ["B", 0.947, 0.3892, 0.3405], ["O", 0.1391, 0.8949, 0.6157], ["Hf", 0.5944, 0.0943, 0.4791], ["B", 0.3816, 0.0298, 0.3788], ["O", 0.6947, 0.4521, 0.6668], ["B", 0.0818, 0.2498, 0.6192], ["N", 0.9623, 0.1419, 0.6435], ["N", 0.7742, 0.7865, 0.4727], ["O", 0.627, 0.9042, 0.5893], ["O", 0.7151, 0.3198, 0.473], ["O", 0.6253, 0.9268, 0.4827], ["O", 0.5867, 0.4006, 0.3788], ["Hf", 0.1728, 0.101, 0.3783], ["N", 0.4941, 0.6767, 0.7194], ["B", 0.8794, 0.1429, 0.8221], ["N", 0.6899, 0.2483, 0.6282], ["B", 0.5948, 0.4389, 0.8978], ["O", 0.6367, 0.1444, 0.5511], ["N", 0.0346, 0.5395, 0.3397], ["N", 0.7432, 0.0658, 0.3524], ["Hf", 0.8108, 0.6918, 0.7879], ["B", 0.781, 0.6719, 0.4789], ["O", 0.174, 0.3349, 0.8406], ["H", 0.0455, 0.2681, 0.232], ["H", 0.8287, 0.7487, 0.22], ["H", 0.7998, 0.9959, 0.2329], ["H", 0.8311, 0.6134, 0.2143], ["H", 0.3278, 0.6766, 0.8608], ["H", 0.3861, 0.6391, 0.9077], ["H", 0.5133, 0.2127, 0.8262], ["H", 0.2576, 0.2382, 0.906]]}, "structure_after_r2scan": {"lattice_angstrom": [[11.0, 0.0, 0.0], [-5.5, 9.526, 0.0], [0.0, 0.0, 27.15]], "sites_fractional": [["Mo", 0.1453, 0.5907, 0.07], ["S", 0.8122, 0.258, 0.0122], ["S", 0.8122, 0.2575, 0.1274], ["Mo", 0.313, 0.9251, 0.0702], ["S", 0.9788, 0.5906, 0.0123], ["S", 0.9784, 0.5914, 0.1274], ["Mo", 0.1451, 0.0913, 0.0701], ["S", 0.8126, 0.7572, 0.0117], ["S", 0.8123, 0.7577, 0.1267], ["Mo", 0.3119, 0.4242, 0.0698], ["S", 0.9792, 0.0914, 0.012], ["S", 0.9772, 0.0897, 0.1271], ["Mo", 0.4807, 0.7581, 0.0691], ["S", 0.1452, 0.4244, 0.0124], ["S", 0.1452, 0.4241, 0.1275], ["Mo", 0.4777, 0.2571, 0.071], ["S", 0.1465, 0.9254, 0.0124], ["S", 0.1458, 0.9243, 0.1274], ["Mo", 0.6453, 0.5904, 0.0693], ["S", 0.3125, 0.2574, 0.0129], ["S", 0.3105, 0.258, 0.1282], ["Mo", 0.8126, 0.9246, 0.0691], ["S", 0.4784, 0.5903, 0.0115], ["S", 0.4796, 0.5914, 0.1268], ["Mo", 0.6455, 0.0914, 0.0697], ["S", 0.3121, 0.7581, 0.0123], ["S", 0.3159, 0.7579, 0.1265], ["Mo", 0.8118, 0.4243, 0.07], ["S", 0.4783, 0.0921, 0.0127], ["S", 0.4794, 0.0905, 0.128], ["Mo", 0.9794, 0.7578, 0.0695], ["S", 0.6426, 0.4209, 0.0134], ["S", 0.6457, 0.4255, 0.1279], ["Mo", 0.9787, 0.2572, 0.0698], ["S", 0.6463, 0.9256, 0.0116], ["S", 0.6468, 0.9249, 0.1267], ["O", 0.0335, 0.7199, 0.4288], ["O", 0.17, 0.7901, 0.5408], ["B", 0.6023, 0.6686, 0.7414], ["B", 0.8373, 0.6264, 0.8822], ["Hf", 0.4237, 0.4919, 0.8264], ["B", 0.7334, 0.0438, 0.2942], ["O", 0.3939, 0.0541, 0.4759], ["O", 0.0809, 0.3758, 0.7073], ["O", 0.2466, 0.5577, 0.3632], ["O", 0.3026, 0.7847, 0.4563], ["B", 0.5777, 0.0209, 0.3387], ["B", 0.5474, 0.6004, 0.5717], ["B", 0.2775, 0.9931, 0.6367], ["O", 0.2397, 0.7545, 0.3409], ["B", 0.3355, 0.7738, 0.2153], ["Hf", 0.1978, 0.9067, 0.4664], ["O", 0.3051, 0.5407, 0.7681], ["O", 0.3894, 0.0237, 0.6069], ["O", 0.3606, 0.3363, 0.783], ["B", 0.2271, 0.1029, 0.7035], ["O", 0.4635, 0.787, 0.2281], ["Hf", 0.7968, 0.9944, 0.4221], ["N", 0.3742, 0.1682, 0.3617], ["O", 0.034, 0.0084, 0.2428], ["O", 0.0607, 0.2291, 0.2272], ["B", 0.7232, 0.4367, 0.5065], ["O", 0.4781, 0.4985, 0.5378], ["B", 0.0175, 0.2292, 0.3423], ["O", 0.6794, 0.7143, 0.5718], ["N", 0.2898, 0.0398, 0.6854], ["O", 0.1904, 0.3333, 0.4925], ["O", 0.1274, 0.0528, 0.4472], ["B", 0.3116, 0.7172, 0.6492], ["B", 0.6902, 0.7755, 0.3666], ["B", 0.9174, 0.0214, 0.6239], ["O", 0.9294, 0.8777, 0.7394], ["N", 0.622, 0.6418, 0.7918], ["O", 0.8274, 0.8756, 0.3697], ["B", 0.4289, 0.3132, 0.3743], ["N", 0.5805, 0.9915, 0.2868], ["O", 0.1665, 0.1689, 0.7186], ["O", 0.4616, 0.5997, 0.6102], ["O", 0.5951, 0.8148, 0.3863], ["B", 0.2219, 0.707, 0.5624], ["O", 0.8953, 0.0774, 0.489], ["Hf", 0.0346, 0.7476, 0.3575], ["O", 0.8138, 0.5956, 0.3737], ["N", 0.0233, 0.2017, 0.3942], ["N", 0.9446, 0.1862, 0.7741], ["O", 0.7049, 0.4079, 0.5558], ["O", 0.759, 0.1673, 0.8308], ["Hf", 0.1758, 0.3995, 0.4242], ["O", 0.9178, 0.7179, 0.8502], ["O", 0.2275, 0.9415, 0.3901], ["O", 0.3516, 0.6077, 0.4494], ["O", 0.4428, 0.8314, 0.6504], ["Hf", 0.1681, 0.3166, 0.7637], ["B", 0.6831, 0.286, 0.5776], ["N", 0.3541, 0.9146, 0.2325], ["B", 0.1047, 0.2629, 0.873], ["O", 0.8068, 0.6751, 0.2706], ["B", 0.7663, 0.1999, 0.3793], ["B", 0.4759, 0.9117, 0.2514], ["O", 0.1593, 0.2331, 0.9131], ["O", 0.9262, 0.9982, 0.5727], ["B", 0.1662, 0.6091, 0.3428], ["Hf", 0.0788, 0.1223, 0.5145], ["B", 0.3587, 0.6213, 0.7261], ["O", 0.1288, 0.9666, 0.5302], ["O", 0.9936, 0.3268, 0.3197], ["Hf", 0.5738, 0.0413, 0.6239], ["O", 0.1923, 0.6841, 0.2237], ["O", 0.5654, 0.2009, 0.8299], ["B", 0.8011, 0.4159, 0.7533], ["O", 0.4163, 0.6512, 0.8798], ["B", 0.1623, 0.4698, 0.6706], ["B", 0.7372, 0.359, 0.6676], ["O", 0.2202, 0.703, 0.6119], ["Hf", 0.2843, 0.4583, 0.5581], ["O", 0.1612, 0.2397, 0.578], ["N", 0.7826, 0.5692, 0.483], ["N", 0.7204, 0.6843, 0.7041], ["B", 0.7468, 0.5682, 0.6995], ["O", 0.0589, 0.1539, 0.3125], ["N", 0.1578, 0.4183, 0.6222], ["B", 0.6727, 0.5485, 0.3652], ["O", 0.0925, 0.8301, 0.2453], ["Hf", 0.3926, 0.7635, 0.3925], ["Hf", 0.6109, 0.7849, 0.6485], ["O", 0.7862, 0.3865, 0.8018], ["N", 0.2642, 0.6113, 0.6862], ["Hf", 0.881, 0.4916, 0.4271], ["O", 0.6846, 0.0249, 0.6821], ["Hf", 0.7426, 0.8981, 0.5315], ["N", 0.4766, 0.4286, 0.8889], ["B", 0.3031, 0.6725, 0.4813], ["N", 0.7458, 0.5292, 0.9109], ["B", 0.8482, 0.8384, 0.6973], ["O", 0.742, 0.1518, 0.4273], ["Hf", 0.8683, 0.1895, 0.7046], ["B", 0.1466, 0.8893, 0.5659], ["B", 0.9975, 0.113, 0.2601], ["N", 0.4706, 0.9912, 0.3744], ["B", 0.7029, 0.2487, 0.8211], ["N", 0.8344, 0.0443, 0.2635], ["B", 0.2053, 0.8169, 0.2362], ["N", 0.8133, 0.3404, 0.3687], ["O", 0.0776, 0.9289, 0.3203], ["N", 0.8392, 0.8985, 0.6542], ["N", 0.2669, 0.6329, 0.5312], ["O", 0.04, 0.4619, 0.4424], ["B", 0.069, 0.9298, 0.269], ["O", 0.8158, 0.5535, 0.7428], ["N", 0.7907, 0.3338, 0.7125], ["O", 0.9625, 0.1889, 0.8654], ["O", 0.6307, 0.641, 0.3502], ["O", 0.3158, 0.3335, 0.3877], ["B", 0.9347, 0.4033, 0.3393], ["O", 0.1441, 0.9103, 0.6142], ["Hf", 0.5918, 0.1094, 0.4794], ["B", 0.3705, 0.0401, 0.3733], ["O", 0.7127, 0.4743, 0.6639], ["B", 0.0884, 0.269, 0.6162], ["N", 0.9701, 0.1613, 0.6409], ["N", 0.7764, 0.8055, 0.4687], ["O", 0.6373, 0.9246, 0.5881], ["O", 0.7121, 0.3338, 0.4733], ["O", 0.6231, 0.943, 0.4831], ["O", 0.5709, 0.4125, 0.3747], ["Hf", 0.16, 0.1062, 0.3737], ["N", 0.5069, 0.6943, 0.7165], ["B", 0.8911, 0.1821, 0.8221], ["N", 0.7022, 0.2659, 0.6278], ["B", 0.606, 0.4731, 0.9017], ["O", 0.6349, 0.1598, 0.5512], ["N", 0.0199, 0.5537, 0.3379], ["N", 0.7343, 0.0806, 0.3476], ["Hf", 0.8282, 0.7181, 0.7847], ["B", 0.7772, 0.6879, 0.4771], ["O", 0.1889, 0.3656, 0.8396], ["H", 0.0521, 0.306, 0.24], ["H", 0.7924, 0.7481, 0.2571], ["H", 0.7943, 0.0057, 0.2296], ["H", 0.8537, 0.6575, 0.2443], ["H", 0.3521, 0.6866, 0.8806], ["H", 0.431, 0.6321, 0.9135], ["H", 0.5275, 0.2603, 0.8206], ["H", 0.2612, 0.2856, 0.913]]}, "definitions": "The barrier for holes is the channel's valence edge less the insulator's, and that for electrons is the insulator's conduction edge less the channel's. By our own rule, the glass's valence edge passes over one filled level for every 20 anions, which in oxides usually puts it 0.2 to 0.7 eV under the highest, and with nitrogen can put it further. Its conduction edge passes over up to as many empty levels that are spread over fewer than ten atoms.", "run_times": ["r²SCAN and HSE06 on the channel in our DFT code, 2 runs (3 to 12 atoms): 8 to 30 s each on 16 vCPUs (AMD EPYC, Intel Xeon).", "melt, quench and vibrations of the glass with PET-MAD, 6 runs (122 atoms): 2,668 to 2,915 s each on 4 vCPUs (AMD EPYC).", "r²SCAN relaxation of the glass in our DFT code, 6 runs (122 atoms): 206 to 900 s each on 16 vCPUs (AMD EPYC).", "levels of the glass in our DFT code, once with HSE06 and twice with dielectric-dependent PBE0, 6 runs (122 atoms): 377 to 585 s each on 16 vCPUs (AMD EPYC, Intel Xeon).", "melt and quench of the film with PET-MAD, 16 runs (148 atoms): 1,436 to 3,678 s each on 4 vCPUs (AMD EPYC, Intel Xeon).", "relaxation of the sheet on the film with PET-MAD and D3, 16 runs (184 atoms): 449 to 815 s each on 4 vCPUs (AMD EPYC).", "r²SCAN+rVV10 relaxation of the stack in our DFT code, 16 runs (184 atoms): 86 to 371 s each on 16 vCPUs (AMD EPYC, Intel Xeon)."]}